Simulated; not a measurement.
{"formula": "SrCo3(PO4)3", "space_group": "Imma", "property": "phonon spectrum", "method": {"name": "harmonic phonons by finite displacements in r²SCAN+U", "program": "The DFT code for the forces and phonopy 4.13 for the interpolation, with our own scripts for the force constants and sums", "known_error": "In our tests of r²SCAN on magnetic insulators, mostly with a U, the highest optical frequency at Γ, without any longitudinal shift, was typically 1% from the measured one and at worst 35% (17 crystals), and the entropy, which lacks the spins' part, up to 22% too low (4)."}, "notes": ["The force constants are from frozen waves at 5 distinct wavevectors, on a superlattice that is at least 13 Å across.", "The sums over the modes are given whether or not the crystal survives to each temperature, and leave out anharmonicity, thermal expansion and the spins' part.", "An instability between the calculated wavevectors could be missed, as could a weak one to a uniform strain.", "The Debye temperature is that of a Debye spectrum with the same mean frequency, and can lie far from the usual one, which rests on the sound waves.", "The dispersion's lines are in the reciprocal axes of the conventional cell, and run from Γ up to the wave that doubles the primitive cell. A point with * is interpolated, which is least sure for the lowest branches, and can make a real mode imaginary. Without the LO–TO splitting, its longitudinal modes may be too low at ζ = 0, and any interpolated point is less sure. Only the lowest and the highest modes are listed, and … stands for the rest.", "Wavevectors q are in the reciprocal axes of the conventional cell. After ≡ comes the shortest equivalent one.", "The remaining notes are on the crystal's structure and ground state.", "In our tests on oxides, the gap in r²SCAN with a U missed measured ones by 0.5 eV on average, and was about as often too wide as too narrow.", "r²SCAN+U can choose the wrong magnetic order, or give one to a crystal that really has none."], "caution": "Some of these results are doubtful; see the notes after them.", "values": {"has_imaginary_modes": false, "highest_frequency_cm-1": 1160, "optical_frequencies_at_gamma_cm-1": [86, 87, 102, 104, 109, 111, 121, 130, 131, 138, 139, 144, 152, 153, 153, 163, 164, 178, 181, 187, 193, 196, 200, 213, 217, 223, 225, 226, 231, 232, 233, 239, 245, 248, 251, 252, 252, 257, 266, 266, 266, 268, 277, 281, 281, 290, 290, 294, 296, 298, 303, 304, 323, 325, 383, 397, 398, 411, 415, 433, 438, 446, 459, 461, 466, 481, 483, 487, 488, 508, 521, 530, 536, 546, 554, 563, 573, 574, 577, 586, 593, 612, 614, 621, 636, 640, 650, 797, 862, 865, 907, 923, 925, 939, 940, 954, 962, 966, 988, 1018, 1032, 1035, 1037, 1060, 1062, 1071, 1083, 1083, 1094, 1105, 1109], "frequencies_at_zone_boundary_cm-1": {"q = (1/2, 1/2, 0)": [64, 64, 73, 73, 97, 97, 107, 107, 118, 118, 133, 133, 138, 138, 144, 144, 156, 156, 174, 174, 183, 183, 189, 189, 195, 195, 207, 207, 218, 218, 226, 226, 231, 231, 240, 240, 246, 246, 256, 256, 261, 261, 266, 266, 267, 267, 283, 283, 290, 290, 300, 300, 314, 314, 322, 322, 353, 353, 388, 388, 420, 420, 440, 440, 457, 457, 462, 462, 479, 479, 490, 490, 513, 513, 538, 538, 556, 556, 565, 565, 575, 575, 592, 592, 613, 613, 634, 634, 645, 645, 829, 829, 910, 910, 921, 921, 942, 942, 959, 959, 986, 986, 1025, 1025, 1037, 1037, 1072, 1072, 1083, 1083, 1087, 1087, 1112, 1112], "q = (0, 0, 1) ≡ (0, 1, 0)": [74, 77, 85, 85, 87, 95, 104, 106, 111, 112, 116, 118, 129, 143, 152, 153, 164, 167, 170, 178, 182, 184, 192, 196, 198, 207, 207, 212, 214, 217, 218, 224, 225, 226, 229, 232, 238, 247, 250, 250, 256, 262, 265, 267, 267, 267, 269, 278, 291, 291, 294, 297, 311, 313, 322, 340, 348, 377, 401, 403, 409, 413, 434, 446, 446, 453, 461, 470, 475, 478, 483, 501, 507, 517, 527, 547, 555, 557, 562, 566, 575, 576, 590, 601, 610, 612, 618, 640, 652, 655, 797, 862, 865, 902, 929, 930, 939, 947, 961, 964, 965, 995, 1020, 1029, 1039, 1050, 1056, 1057, 1084, 1092, 1096, 1096, 1111, 1121], "q = (0, 1/2, 1/2)": [80, 84, 92, 94, 108, 111, 119, 127, 129, 130, 144, 144, 147, 150, 155, 157, 160, 167, 167, 169, 170, 174, 179, 180, 186, 194, 194, 206, 213, 213, 223, 224, 232, 233, 236, 242, 245, 246, 247, 250, 254, 255, 266, 266, 273, 276, 277, 281, 285, 288, 298, 300, 304, 308, 326, 330, 361, 367, 408, 410, 411, 411, 426, 433, 448, 449, 453, 460, 466, 472, 481, 485, 529, 538, 549, 552, 554, 556, 559, 561, 563, 568, 587, 595, 625, 627, 634, 638, 639, 646, 830, 830, 902, 906, 916, 920, 941, 943, 956, 961, 964, 1000, 1017, 1026, 1032, 1036, 1050, 1060, 1074, 1078, 1096, 1108, 1128, 1160], "q = (1/2, 0, 1/2)": [81, 87, 94, 97, 98, 98, 116, 128, 132, 134, 143, 151, 152, 157, 158, 161, 165, 165, 166, 169, 170, 172, 180, 181, 190, 192, 198, 202, 211, 217, 221, 222, 224, 228, 232, 243, 248, 249, 251, 251, 258, 259, 262, 264, 268, 269, 279, 280, 283, 284, 299, 301, 310, 314, 319, 336, 368, 373, 405, 408, 413, 419, 425, 428, 451, 451, 453, 458, 464, 472, 480, 486, 533, 535, 550, 550, 552, 554, 559, 563, 566, 569, 588, 591, 621, 625, 628, 631, 645, 653, 864, 864, 864, 881, 924, 929, 937, 940, 956, 958, 983, 986, 1021, 1025, 1031, 1044, 1052, 1057, 1058, 1080, 1100, 1106, 1141, 1146]}, "dispersion_cm-1": {"(ζ, 0, 0)": {"ζ = 0": [0, 0, 0, 86, 87, 102, 104, 109, 111, 121, 130, 131, 138, 139, 144, 151, 153, "…", 1083, 1083, 1094, 1105, 1109], "ζ = 1/2*": [54, 61, 87, 89, 90, 92, 98, 103, 118, 123, 127, 130, 135, 137, 141, "…", 1084, 1092, 1105, 1106, 1114], "ζ = 1": [74, 77, 85, 85, 87, 95, 104, 106, 111, 112, 116, 118, 129, 143, 152, "…", 1092, 1096, 1096, 1111, 1121]}, "(0, ζ, 0)": {"ζ = 0": [0, 0, 0, 86, 87, 102, 104, 109, 111, 121, 130, 131, 138, 139, 144, 151, 153, "…", 1083, 1083, 1094, 1105, 1109], "ζ = 1/2*": [41, 51, 80, 84, 86, 100, 104, 108, 109, 119, 122, 125, 130, 131, 138, "…", 1086, 1088, 1091, 1102, 1116], "ζ = 1": [74, 77, 85, 85, 87, 95, 104, 106, 111, 112, 116, 118, 129, 143, 152, "…", 1092, 1096, 1096, 1111, 1121]}, "(0, 0, ζ)": {"ζ = 0": [0, 0, 0, 86, 87, 102, 104, 109, 111, 121, 130, 131, 138, 139, 144, 151, 153, "…", 1083, 1083, 1094, 1105, 1109], "ζ = 1/2*": [70, 78, 93, 98, 107, 119, 122, 127, 127, 133, 136, 137, 149, 151, 152, 161, "…", 1080, 1096, 1113, 1127, 1158], "ζ = 1": [74, 77, 85, 85, 87, 95, 104, 106, 111, 112, 116, 118, 129, 143, 152, "…", 1092, 1096, 1096, 1111, 1121]}}, "density_of_states": {"bin_width_cm-1": 100, "percent_of_modes": [4, 19, 22, 7, 11, 10, 5, 0, 3, 8, 8, 2]}, "mean_frequency_cm-1": 463, "mean_frequency_by_element_cm-1": {"Sr": 122, "Co": 222, "P": 630, "O": 510}, "debye_temperature_of_the_mean_frequency_K": 889, "widest_gap_cm-1": 142, "branch_groups": [{"branches": 82, "range_cm-1": [0, 577], "kinetic_energy_percent": {"O": 60, "Co": 22, "P": 11}}, {"branches": 2, "range_cm-1": [585, 601], "kinetic_energy_percent": {"O": 81, "P": 18}}, {"branches": 6, "range_cm-1": [610, 655], "kinetic_energy_percent": {"O": 76, "P": 22}}, {"branches": 8, "range_cm-1": [797, 947], "kinetic_energy_percent": {"O": 77, "P": 23}}, {"branches": 4, "range_cm-1": [954, 1002], "kinetic_energy_percent": {"O": 79, "P": 21}}, {"branches": 12, "range_cm-1": [1016, 1160], "kinetic_energy_percent": {"O": 60, "P": 40}}], "zero_point_energy_meV_per_atom": 86.1, "vibrational_free_energy_meV_per_atom": {"50 K": 86, "100 K": 85, "200 K": 77, "298 K": 64, "600 K": -11, "1000 K": -163}, "vibrational_entropy_J_per_K_mol_atoms": {"50 K": 0.8, "100 K": 3.8, "200 K": 10.6, "298 K": 16.6, "600 K": 30.3, "1000 K": 42.0}, "isochoric_heat_capacity_J_per_K_mol_atoms": {"50 K": 2.2, "100 K": 6.8, "200 K": 13.1, "298 K": 16.8, "600 K": 21.9, "1000 K": 23.7}, "isochoric_specific_heat_at_298_K_J_per_g_K": 0.582, "mean_on_site_force_constant_N_per_m": {"Sr": 91, "Co": 211, "P": 957, "O": 330}, "rms_displacement_along_one_axis_at_298_K_Å": {"Sr": 0.089, "Co": 0.072, "P": 0.064, "O": 0.083}, "rms_displacement_along_one_axis_at_0_K_Å": {"Sr": 0.042, "Co": 0.04, "P": 0.039, "O": 0.056}, "rms_displacement_by_axis_at_298_K_Å": {"Sr": {"a": 0.09, "b": 0.1, "c": 0.074}, "Co": {"a": 0.069, "b": 0.067, "c": 0.078}, "P": {"a": 0.066, "b": 0.063, "c": 0.063}, "O": {"a": 0.086, "b": 0.081, "c": 0.082}}}, "structure": {"cell": {"a": 10.361, "b": 13.278, "c": 6.549}, "sites": [["Sr", "4e", 0, 0.25, 0.4054], ["Co", "4a", 0, 0, 0], ["Co", "8g", 0.25, 0.6328, 0.25], ["P", "4e", 0, 0.25, 0.914], ["P", "8g", 0.25, 0.072, 0.25], ["O", "8h", 0, 0.1564, 0.0501], ["O", "8i", 0.1177, 0.25, 0.7676], ["O", "16j", 0.1385, 0.0052, 0.798], ["O", "16j", 0.209, 0.1354, 0.4322]], "relaxed_in": "r²SCAN+U (U = 2.3 eV on Co)", "starting_structure": "a guess, made by putting other elements into another crystal's structure, and relaxing or resizing it with learned potentials"}, "ground_state": {"method": "r²SCAN+U", "program": "dft", "energy_above_hull_meV_per_atom": 0, "magnetic_order": "antiferromagnetic", "kind_of_order_is_decided_in_this_method": false}, "notes_on_the_results": {"notes": ["No Born charges could be had, so the LO–TO splitting is left out near Γ, and the top of each band of modes may be too low. So may the highest frequency, and any gap between the bands may be too wide or not be real.", "The zone's boundary is listed only where a wave doubles the cell. The softest mode there has 31% of its kinetic energy on O, 31% on Co, 23% on Sr and 15% on P, and moves the atoms mostly along c.", "The forces are those of its calculated antiferromagnetic order at 0 K."]}, "run_times": {"this_property": ["r²SCAN+U single point, 54 runs (76 atoms, 64 k-points, spin-polarised): 91 s to 15 min each on 16 vCPUs, summing to 4.0 h.", "r²SCAN+U single point, 92 runs (152 atoms, 32 k-points, spin-polarised): 2.7 to 15 min each on 32 vCPUs, summing to 9.0 h.", "PBEsol+U single point, 4 runs (76 atoms, spin-polarised): from 14 s (12 k-points) to 77 s (64 k-points) on 16 vCPUs, summing to 3.1 min.", "PBEsol+U search for the lowest filling of the orbitals (76 atoms, 4 k-points, spin-polarised, light settings): 2.7 min on 16 vCPUs (AMD EPYC).", "PBEsol+U relaxation (76 atoms, 24 k-points, spin-polarised, 6 steps): 42 s on 16 vCPUs (AMD EPYC).", "PBEsol+U single point with band energies, 2 runs (76 atoms, 54 k-points, spin-polarised): 38 s (bands at 9 k-points) and 80 s (bands at 53 k-points) on 16 vCPUs (AMD EPYC).", "phonopy, phonon spectrum and thermal properties from given force constants (38 atoms): 4 s on 4 vCPUs (AMD EPYC).", "phonopy, phonon density of states from given force constants (38 atoms): 2 s on 4 vCPUs (AMD EPYC).", "phonopy, phonon dispersion from given force constants (38 atoms): 1 s on 4 vCPUs (AMD EPYC).", "Together these used 355 vCPU-hours."]}}